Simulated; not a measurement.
{"formula": "ScAuZn3", "space_group": "Imm2", "property": "Mössbauer parameters", "of": {"nucleus": "197Au"}, "method": {"name": "r²SCAN", "program": "dft", "known_error": "Those of linear gold(I) were 11 to 38% too small, and those of square-planar gold(III) up to 1.9 mm/s off, most of all where the measured one is near zero."}, "notes": ["Spin–orbit coupling is left out, which can move the gradients at and beside Au. In our tests it moved some heavy elements' by next to nothing, and Bi's in Bi₂Se₃ by over half.", "Where the asymmetry is near 1, the signs and Vzz's axis say little.", "The line was fitted to shifts from −1.47 to +2.45 mm/s, so one outside that range may be further off."], "values": {"sites": {"Au": {"isomer_shift_mm_per_s": null, "quadrupole_splitting_mm_per_s": 0.62, "Vzz_1e21_V_per_m2": 5.25, "asymmetry": 0.87, "Vzz_axis": "along a"}}}, "structure": {"cell": {"a": 4.438, "b": 6.097, "c": 6.093}, "sites": [["Sc", "2a", 0, 0, 0], ["Au", "2b", 0, 0.5, 0.2014], ["Zn", "2b", 0, 0.5, 0.793], ["Zn", "4d", 0, 0.197, 0.502]], "relaxed_in": "r²SCAN", "starting_structure": "a calculated one from the Alexandria database"}, "ground_state": {"method": "r²SCAN", "program": "dft", "energy_above_hull_meV_per_atom": 68, "magnetic_order": "none"}, "notes_on_the_results": {"notes": ["The parameters are for atoms at rest. Velocities are for the γ ray of 77.3 keV. The splitting has the sign of eQVzz, for the ground level's tabulated quadrupole moment Q of +547 mb (Stone, IAEA, INDC(NDS)-0833, 2021).", "At Au the isomer shift comes out as +3.71 mm/s.", "By Löwdin's projections in the DFT code, Au's d orbitals hold 9.69 electrons, and dxy + dx²−y² − (dxz + dyz)/2 − dz² is 0.00, with z along the axis of Vzz. These counts move charge from anions to cations, so they compare only between sites with like neighbours, and to about 0.03 electron. A positive imbalance makes Vzz more positive, but uneven p orbitals, which aren't counted, often outweigh it.", "The isomer shift is against a source in Pt, from the density at the nucleus by a straight line that is fitted to the measured shifts of 12 sites. It misses those by nearly a fifth of their range, so the shift isn't given as a value."]}, "run_times": {"this_property": ["r²SCAN single point with electric field gradients (5 atoms, 5,324 k-points): 50 s on 4 vCPUs (Intel Xeon).", "r²SCAN single point with electric field gradients on a coarser k-mesh as a check (5 atoms, 2,560 k-points): 49 s on 4 vCPUs (Intel Xeon).", "r²SCAN single point (5 atoms, 1,152 k-points): 31 s on 4 vCPUs (AMD EPYC).", "Together these used 8.7 vCPU-minutes."]}}